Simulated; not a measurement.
{"formula": "V2AlC", "space_group": "R3m", "property": "plasma frequency and Fermi velocity", "method": {"name": "r²SCAN", "program": "The DFT code and BoltzTraP2 26.3.1", "known_error": "In our tests on 28 metals, its plasma frequencies missed the measured ones by 13% in the median and were mostly too high, most of all in the magnets Fe and FeSn, at 1.7 and 2.6 times the measured."}, "notes": ["BoltzTraP2 interpolated the bands from 515 irreducible k-points. The sums over the Fermi surface are at 300 K, without spin–orbit coupling. The plasma frequency is Drude's, unscreened. All electrons are taken to have one mean free path λ, which isn't calculated. Correlations that make electrons heavier are left out."], "caution": "The crystal's structure or ground state is in some doubt; see the notes after the results.", "structure": {"cell": {"a": 2.881, "c": 19.746}, "sites": [["V", "3a", 0, 0, 0], ["V", "3a", 0, 0, 0.2194], ["Al", "3a", 0, 0, 0.4424], ["C", "3a", 0, 0, 0.6099]], "relaxed_in": "r²SCAN", "starting_structure": "a calculated one from the Alexandria database"}, "values": {"plasma_frequency_eV": 4.15, "rms_fermi_velocity_1e5_m_per_s": 3.52, "resistivity_times_mean_free_path_1e-16_ohm_m2": 11.5, "lowest_plasma_frequency_eV": 2.16, "highest_plasma_frequency_eV": 4.85, "resistivity_times_mean_free_path_along_best_axis_1e-16_ohm_m2": 8.64, "resistivity_times_mean_free_path_along_worst_axis_1e-16_ohm_m2": 34.5}, "ground_state": {"method": "r²SCAN", "program": "dft", "energy_above_hull_meV_per_atom": 16, "magnetic_order": "none"}, "notes_on_the_results": {"notes": ["The plasma frequency is 4.85 eV in the ab plane and 2.16 along c, with a root mean square of 4.15.", "The resistivity times λ is 8.64 × 10⁻¹⁶ Ω m² in the ab plane and 34.5 along c, with a harmonic mean of 11.5.", "The remaining notes are on the crystal's structure and ground state.", "The crystal lies 16 meV per atom above another structure of this formula, one from the Materials Project in space group P6_3/mmc."]}, "run_times": {"this_property": ["r²SCAN single point with band energies, 3 runs (4 atoms, 968 k-points): from 9 s (bands at 198 k-points) to 12 s (bands at 515 k-points) on 4 vCPUs (AMD EPYC), summing to 31 s.", "BoltzTraP2, band interpolation and Boltzmann transport, 2 runs (4 atoms, 4 bands): 5 s (198 irreducible k-points) and 6 s (515 irreducible k-points) on 4 vCPUs (Intel Xeon).", "Together these used 2.8 vCPU-minutes."]}}